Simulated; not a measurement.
{"formula": "TiF3", "space_group": "C2/c", "property": "an error bar on a formation energy", "method": {"name": "BEEF-vdW's ensemble, starting from the crystal as relaxed in r²SCAN+U (U = 1.4 eV on Ti)", "program": "VASP 6.6.1", "settings": {"compare": "elements"}, "run_in": "BEEF-vdW", "as_run": ["Energies in BEEF-vdW, by VASP. Each spread is one standard deviation over its ensemble of functionals, with the structures and densities held.", "The crystal was relaxed again in BEEF-vdW, from its ground state's magnetic order, and its volume grew by 13.0% and its space group became Pm-3m.", "In BEEF-vdW the crystal relaxed again into space group Pm-3m, with a volume 13% larger than its ground state's. So a difference from a value for the ground state's structure may be partly the structure's."], "by_quantity": ["formation energy: BEEF-vdW, with its ensemble's spread"], "in_general": "The crystal, its elements and competing phases are relaxed in BEEF-vdW, which has an ensemble of variants (Wellendorff et al., 2012). All variants are GGAs with the same dispersion, so their spread misses shared errors. Of our 124 nonmagnetic compounds, 65% had a measured enthalpy within one spread. BEEF-vdW's formation enthalpies averaged 0.18 eV per atom too shallow for insulators, 0.12 for carbides, nitrides and borides, and about right for intermetallics. VASP gives the energies, their parts, forces and stresses, and ASE makes the ensemble's members from the parts. Our own scripts step the structures to their minima, take differences between phases, and work out the members' spread and shares."}, "notes": ["Energies in BEEF-vdW, by VASP. Each spread is one standard deviation over its ensemble of functionals, with the structures and densities held.", "It wasn't set against any competing phase.", "BEEF-vdW is run without the Hubbard U that the ground state had on Ti, so a partly filled shell's gap may shrink or close.", "All the ensemble's functionals are GGAs, so its spread leaves out what a U or exact exchange would do to d or f electrons with moments. Our 124 test compounds had no moments."], "values": {"formation_energy_in_BEEF-vdW_in_eV_per_atom": "-3.451 (relaxed again into space group Pm-3m, with a volume 13% larger than its ground state's)", "spread_of_the_formation_energy_over_BEEF-vdW's_ensemble_in_eV_per_atom": "0.253 (relaxed again into space group Pm-3m, with a volume 13% larger than its ground state's)"}, "structure": {"cell": {"a": 8.957, "b": 5.312, "c": 5.487, "beta": 122.1}, "sites": [["Ti", "4c", 0.25, 0.25, 0], ["F", "4e", 0, 0.6457, 0.25], ["F", "8f", 0.2007, 0.051, 0.2444]], "relaxed_in": "r²SCAN+U (U = 1.4 eV on Ti)", "starting_structure": "a measured one from the Crystallography Open Database"}, "notes_on_the_results": {"notes": ["The crystal was relaxed again in BEEF-vdW, from its ground state's magnetic order, and its volume grew by 13.0% and its space group became Pm-3m.", "Formation energy: −3.451 eV per atom, with a spread of 0.253, from hcp Ti (space group P6_3/mmc) and F₂ molecules.", "In BEEF-vdW the crystal relaxed again into space group Pm-3m, with a volume 13% larger than its ground state's. So a difference from a value for the ground state's structure may be partly the structure's."], "on_the_method": {"uncertainty_of_the_calculation": {"formation energy": "0.25 eV per atom"}}}, "run_times": {"this_calculation": ["VASP, BEEF-vdW single point (8 atoms, 48 k-points, spin-polarised, light settings): 1.9 min on 16 vCPUs (AMD EPYC).", "The learned potential PET-OMat, finite-difference Hessian to precondition DFT's relaxation, 3 runs (8 atoms): 9 to 11 s each on 4 vCPUs (AMD EPYC), summing to 30 s.", "VASP, BEEF-vdW relaxation, 3 runs (8 atoms, spin-polarised): from 9.9 min (7×7×7 k-mesh, 3 steps) to 40 min (6×6×6 k-mesh, 13 steps) on 16 vCPUs (Intel Xeon), summing to 64 min.", "VASP, BEEF-vdW single point with its error ensemble, 3 runs: from 30 s (2 atoms, 3,888 k-points) to 5.9 min (8 atoms, 7×7×7 k-mesh, spin-polarised) on 16 vCPUs, summing to 9.4 min.", "Together these used 20 vCPU-hours."]}}